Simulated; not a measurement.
{"formula": "ZrCo2", "space_group": "Fd-3m", "property": "Raman spectrum", "method": {"name": "harmonic modes at Γ, from force constants by displacements in r²SCAN", "program": "The DFT code, with our own scripts for the modes and their symmetries", "known_error": "In our tests on 8 metals, half of 23 measured Raman lines were met within 2.1%, but three were 13 to 15% off."}, "notes": ["The lines' areas aren't calculated.", "Scattering by magnons is left out.", "The k-points can move a metal's low modes far: in our tests a denser mesh raised one by half in one metal, and made a large imaginary one real in another.", "The remaining notes are on the crystal's structure and ground state.", "r²SCAN puts the magnetic metals Cr, Fe and Co too low in energy beside many of their compounds, so one that has been made can seem unstable, most of all where that element is among its competing phases.", "r²SCAN can give a metal moments that are too large, or that the real one lacks, and can choose the wrong order."], "caution": "Some of these results are doubtful; see the notes after them.", "values": {"lines_allowed_by_symmetry": 1, "strongest_line_cm-1": 168, "strongest_line_percent_of_area": null, "strongest_line_efficiency_1e-9_per_cm_per_sr": null, "total_efficiency_1e-9_per_cm_per_sr": null, "lines": [{"frequency_cm-1": 168, "symmetry": "T2g", "kinetic_energy_and_motion": "Zr 100%"}], "optical_modes_by_where_symmetry_allows_them": {"Raman": "T2g", "infrared": "2T1u", "neither Raman nor infrared": "A2u + Eu + T2u"}}, "structure": {"origin_choice": 2, "cell": {"a": 6.946}, "sites": [["Zr", "8a", 0.125, 0.125, 0.125], ["Co", "16d", 0.5, 0.5, 0.5]], "relaxed_in": "r²SCAN", "starting_structure": "a measured one from the Crystallography Open Database"}, "ground_state": {"method": "r²SCAN", "program": "dft", "energy_above_hull_meV_per_atom": 34, "magnetic_order": "ferromagnetic"}, "notes_on_the_results": {"notes": ["In r²SCAN the crystal has no gap, so any laser would be in resonance.", "A separate calculation of its harmonic spectrum, by frozen waves, found no imaginary mode at its own wavevectors."]}, "run_times": {"this_property": ["r²SCAN finite-difference Γ-point phonons with their ground state (6 atoms, 1,024 k-points, spin-polarised): 2.7 min on 16 vCPUs (Intel Xeon)."]}}